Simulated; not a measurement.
{"formula": "CsRb2NpF8", "space_group": "I-4m2", "property": "orbital make-up of the electronic states", "method": {"name": "r²SCAN+U (U = 1 eV on Np), with Löwdin's projections of the states", "program": "dft", "known_error": "We haven't tested it with a U on an f shell, and without a U another choice of orbitals often changes a share by 10 to 60% of itself, and typically moves a centre by 0.1 eV, or by 0.3 for an early metal's d and 0.7 for a metal's p."}, "notes": ["The DFT code projects the states on free atoms' orbitals, made orthogonal by Löwdin's method, and our own script averages over energy, so counts and shares are approximate.", "A shell's centre is the mean energy of the middle 80% of its filled states, over all its element's atoms, and its marks are the means around their 10% and 90% points. Its count includes its share of the bonds, so a formally empty shell has one too.", "What a shell has below the lowest energy that is counted, as in the 2s bands of N, O and F, is left out, so its count can be short.", "Energies are from the valence-band top, and states are counted down to −12 eV, or −17 for Cs 5p and Rb 4p. A shell may have gaps between its marks, so its centre is a mean and needn't be a level. Weight in a distant band can pull a mark far out, and the centre too.", "The U lowers the filled states of the shell that it acts on and raises the empty ones, so these figures depend on its size.", "In reality the 5f states of Np are much changed by spin–orbit coupling and by correlation, which are left out, so their figures are only a rough guide.", "The shares of the highest filled and the lowest empty state are means over any states that are degenerate with them. Those within 0.3 eV can differ, since a flatter band nearby can outweigh that state.", "The rest of the states lies in shells that aren't named, such as most elements' outer s, or in no orbital, as between the atoms. Most metals' empty p shells aren't projected on, so their neighbours' counts and shares take in part of that weight.", "The empty d shell of Cs isn't projected on, so the other atoms' shares take in part of that weight.", "The d shell of Np is wide enough to take in part of the neighbours' states, so its weight in the filled states can be too high.", "These states are calculated without spin–orbit coupling, which would split Cs 5p and Rb 4p.", "The remaining notes are on the crystal's structure and ground state.", "The ground state's moments on neptunium are the spins alone, without the orbital moments that spin–orbit coupling brings. The real moments on neptunium, and their order, may be quite different, or they may vanish.", "r²SCAN+U can choose the wrong magnetic order, or give one to a crystal that really has none."], "caution": "The crystal's structure or ground state is in some doubt; see the notes after the results.", "structure": {"cell": {"a": 6.206, "c": 12.552}, "sites": [["Cs", "2a", 0, 0, 0], ["Rb", "2b", 0, 0, 0.5], ["Rb", "2c", 0, 0.5, 0.25], ["Np", "2d", 0, 0.5, 0.75], ["F", "16j", 0.202, 0.2926, 0.6497]], "relaxed_in": "r²SCAN+U (U = 1 eV on Np)", "starting_structure": "a calculated one from the Alexandria database"}, "values": {"filled_shells": {"Cs 5p": {"electrons_per_atom": 5.9, "centre_eV": -5.11, "lower_mark_eV": -5.3, "upper_mark_eV": -2.8}, "Rb 4p": {"electrons_per_atom": 6.0, "centre_eV": -7.82, "lower_mark_eV": -8.0, "upper_mark_eV": -7.6}, "Np 6d": {"electrons_per_atom": 1.2, "centre_eV": -3.44, "lower_mark_eV": -4.0, "upper_mark_eV": -3.1}, "Np 5f": {"electrons_per_atom": 3.3, "centre_eV": -1.33, "lower_mark_eV": -3.0, "upper_mark_eV": 0.0}, "F 2p": {"electrons_per_atom": 5.5, "centre_eV": -2.22, "lower_mark_eV": -3.5, "upper_mark_eV": -1.2}}, "shares_within_0.3_eV_of_the_valence_band_top_percent": {"Np 5f": 75, "F 2p": 23, "the rest": 2}, "shares_within_0.3_eV_of_the_conduction_band_bottom_percent": {"Np 5f": 89, "F 2p": 10, "the rest": 1}, "shares_of_the_highest_filled_state_percent": {"Np 5f": 74, "F 2p": 24, "the rest": 2}, "shares_of_the_lowest_empty_state_percent": {"Np 5f": 90, "F 2p": 9, "the rest": 2}, "other_spins_edge_below_the_valence_band_top_eV": 1.03, "other_spins_edge_above_the_conduction_band_bottom_eV": 1.32, "top_and_bottom_have_opposite_spins": false}, "ground_state": {"method": "r²SCAN+U", "program": "dft", "energy_above_hull_meV_per_atom": 6, "magnetic_order": "ferromagnetic", "kind_of_order_is_decided_in_this_method": false}, "notes_on_the_results": {"notes": ["The highest energy at which Cs 5p holds most of the states is −5.16 eV, and the next band begins 1.45 eV above that. The highest energy at which Rb 4p holds most of the states is −7.66 eV, and the next band begins 2.30 eV above that.", "The remaining notes are on the crystal's structure and ground state.", "The magnetic order is undecided, since the lowest states are too close to rank with confidence.", "The electrons with a U may settle in several states, and this is the lowest that a search found in this cell."]}, "run_times": {"this_property": ["r²SCAN+U single point with density of states (12 atoms, 5×5×5 k-mesh, 10×10×10 k-mesh for the density of states, spin-polarised): 45 s on 16 vCPUs (AMD EPYC)."]}}